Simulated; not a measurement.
{"material": "amorphous Sc₀.₆Nb₀.₄O₁.₃₈N₀.₃₅ on GaN", "family": "amorphous insulators on GaN and silicon carbide", "design": {"channel": "GaN", "host": "Sc", "guest": "Nb", "share": 0.4, "nitrogen": 0.2}, "what": "one periodic stack of amorphous Sc₀.₆Nb₀.₄O₁.₃₈N₀.₃₅ and GaN(0001), with two interfaces", "formula": "Ga120Nb16Sc24H18N136O61", "method": "Quenched from the melt with the learned potential PET-MAD, and partly relaxed in r²SCAN with the channel's inner planes held. The barriers use this stack's line-up, HSE06 edges for the channel, and dielectric-dependent PBE0 edges for the vibrating glass. The channel is two mirrored halves, whose backs are capped with hydrogen and face each other across a gap.", "check_against_measurements": {"summary": "Barriers for holes were compared with 18 photoemission values from three groups, mostly of simple oxides on GaN. A change of insulator within one group's values was 0.63 eV off, against 1.03 eV for predicting no change, but among the metal oxides alone it was hardly better than predicting no change. Barriers for electrons failed the same check (1.6 eV off, no better than no change), and oxynitrides, the interface's own dipole and the other properties are unchecked.", "properties": {"barrier for holes": {"bar": "missed, with an error in a change of 0.63 eV, where 0.5 was allowed and predicting no change gives 1.03", "least_change_taken_as_resolved": "0.65 eV"}}, "failed": {"barrier for electrons": "an error in a change of 1.63 eV, against a bar of 0.50 and 1.60 for predicting no change"}}, "known_limit": "Against 12 measured cases on GaN and SiC, ten of this method's conduction edges were within about 0.8 eV, as often high as low. MgO's was about 3 eV too low, and that of an oxide of Al and Ti 1.5 eV too high. So a change in the barrier for electrons between insulators was no better than predicting none.", "caveats": ["By our own rule, a cell is partly crystallised if its cations' strongest Bragg peak is over half a perfect crystal's. Glassy ones have 0.15 to 0.4 of it, and some lie between.", "The hybrid's gaps of these glasses can miss those of real films by about 2 eV either way. Silica's is 9.9 eV against a measured 8.9 (Afanas'ev and Stesmans, 2000), and MgO's barriers on GaN are 2.3 eV for holes and 0.1 for electrons, against a measured 1.2 and 2.8 (Supardan and colleagues, 2019)."], "quench_ps": 13.8, "partly_crystallised": false, "strongest_bragg_peak_of_the_cations": 0.238, "barriers_ev": {"electrons": 1.089, "holes": -0.129}, "r2scan_gap_at_one_k_point_ev": 1.615, "largest_force_left_ev_angstrom": 0.288, "structure_from_learned_potential": {"lattice_angstrom": [[9.567, 5.524, 0.0], [-9.567, 5.524, 0.0], [0.0, 0.0, 45.598]], "sites_fractional": [["Ga", 0.9972, 0.5, 0.6169], ["Ga", 0.158, 0.8338, 0.6157], ["Ga", 0.9919, 0.9985, 0.6122], ["Ga", 0.1575, 0.3266, 0.6188], ["Ga", 0.3265, 0.6691, 0.6163], ["Ga", 0.3213, 0.1649, 0.6188], ["Ga", 0.4949, 0.4999, 0.6086], ["Ga", 0.6594, 0.8352, 0.6138], ["Ga", 0.4928, 0.9989, 0.6143], ["Ga", 0.6662, 0.3375, 0.6143], ["Ga", 0.8313, 0.6658, 0.6146], ["Ga", 0.8304, 0.1696, 0.6129], ["N", 0.1608, 0.6669, 0.6015], ["N", 0.326, 0.0027, 0.6025], ["N", 0.1614, 0.1673, 0.6013], ["N", 0.3257, 0.4982, 0.6034], ["N", 0.4919, 0.8314, 0.6003], ["N", 0.4932, 0.3306, 0.6027], ["N", 0.6632, 0.6672, 0.6015], ["N", 0.8251, 0.9996, 0.5991], ["N", 0.6605, 0.1684, 0.6007], ["N", 0.8326, 0.5006, 0.6008], ["N", 0.9933, 0.8315, 0.5996], ["N", 0.0006, 0.337, 0.6015], ["Ga", 0.1654, 0.6667, 0.5588], ["Ga", 0.3317, 0.0004, 0.5591], ["Ga", 0.1667, 0.1674, 0.5587], ["Ga", 0.3298, 0.4996, 0.5585], ["Ga", 0.4987, 0.8331, 0.558], ["Ga", 0.4988, 0.3307, 0.5582], ["Ga", 0.6683, 0.6684, 0.5576], ["Ga", 0.8326, 0.0001, 0.5572], ["Ga", 0.6659, 0.1665, 0.558], ["Ga", 0.8344, 0.5002, 0.5582], ["Ga", 0.9999, 0.833, 0.5577], ["Ga", 0.0009, 0.3345, 0.5587], ["N", 0.0, 0.5, 0.5443], ["N", 0.1667, 0.8333, 0.5443], ["N", 0.0, 0.0, 0.5443], ["N", 0.1667, 0.3333, 0.5443], ["N", 0.3333, 0.6667, 0.5443], ["N", 0.3333, 0.1667, 0.5443], ["N", 0.5, 0.5, 0.5443], ["N", 0.6667, 0.8333, 0.5443], ["N", 0.5, 0.0, 0.5443], ["N", 0.6667, 0.3333, 0.5443], ["N", 0.8333, 0.6667, 0.5443], ["N", 0.8333, 0.1667, 0.5443], ["Ga", 0.0, 0.5, 0.5014], ["Ga", 0.1667, 0.8333, 0.5014], ["Ga", 0.0, 0.0, 0.5014], ["Ga", 0.1667, 0.3333, 0.5014], ["Ga", 0.3333, 0.6667, 0.5014], ["Ga", 0.3333, 0.1667, 0.5014], ["Ga", 0.5, 0.5, 0.5014], ["Ga", 0.6667, 0.8333, 0.5014], ["Ga", 0.5, 0.0, 0.5014], ["Ga", 0.6667, 0.3333, 0.5014], ["Ga", 0.8333, 0.6667, 0.5014], ["Ga", 0.8333, 0.1667, 0.5014], ["N", 0.1667, 0.6667, 0.4874], ["N", 0.3333, 1.0, 0.4874], ["N", 0.1667, 0.1667, 0.4874], ["N", 0.3333, 0.5, 0.4874], ["N", 0.5, 0.8333, 0.4874], ["N", 0.5, 0.3333, 0.4874], ["N", 0.6667, 0.6667, 0.4874], ["N", 0.8333, 1.0, 0.4874], ["N", 0.6667, 0.1667, 0.4874], ["N", 0.8333, 0.5, 0.4874], ["N", 0.0, 0.8333, 0.4874], ["N", 1.0, 0.3333, 0.4874], ["Ga", 0.1667, 0.6667, 0.4445], ["Ga", 0.3333, 1.0, 0.4445], ["Ga", 0.1667, 0.1667, 0.4445], ["Ga", 0.3333, 0.5, 0.4445], ["Ga", 0.5, 0.8333, 0.4445], ["Ga", 0.5, 0.3333, 0.4445], ["Ga", 0.6667, 0.6667, 0.4445], ["Ga", 0.8333, 1.0, 0.4445], ["Ga", 0.6667, 0.1667, 0.4445], ["Ga", 0.8333, 0.5, 0.4445], ["Ga", 0.0, 0.8333, 0.4445], ["Ga", 1.0, 0.3333, 0.4445], ["N", 0.0, 0.5, 0.4304], ["N", 0.1667, 0.8333, 0.4304], ["N", 0.0, 0.0, 0.4304], ["N", 0.1667, 0.3333, 0.4304], ["N", 0.3333, 0.6667, 0.4304], ["N", 0.3333, 0.1667, 0.4304], ["N", 0.5, 0.5, 0.4304], ["N", 0.6667, 0.8333, 0.4304], ["N", 0.5, 0.0, 0.4304], ["N", 0.6667, 0.3333, 0.4304], ["N", 0.8333, 0.6667, 0.4304], ["N", 0.8333, 0.1667, 0.4304], ["Ga", 0.0, 0.5, 0.3875], ["Ga", 0.1667, 0.8333, 0.3875], ["Ga", 0.0, 0.0, 0.3875], ["Ga", 0.1667, 0.3333, 0.3875], ["Ga", 0.3333, 0.6667, 0.3875], ["Ga", 0.3333, 0.1667, 0.3875], ["Ga", 0.5, 0.5, 0.3875], ["Ga", 0.6667, 0.8333, 0.3875], ["Ga", 0.5, 0.0, 0.3875], ["Ga", 0.6667, 0.3333, 0.3875], ["Ga", 0.8333, 0.6667, 0.3875], ["Ga", 0.8333, 0.1667, 0.3875], ["N", 0.1667, 0.6667, 0.3735], ["N", 0.3333, 1.0, 0.3735], ["N", 0.1667, 0.1667, 0.3735], ["N", 0.3333, 0.5, 0.3735], ["N", 0.5, 0.8333, 0.3735], ["N", 0.5, 0.3333, 0.3735], ["N", 0.6667, 0.6667, 0.3735], ["N", 0.8333, 1.0, 0.3735], ["N", 0.6667, 0.1667, 0.3735], ["N", 0.8333, 0.5, 0.3735], ["N", 0.0, 0.8333, 0.3735], ["N", 1.0, 0.3333, 0.3735], ["H", 0.3333, 1.0, 0.3511], ["H", 0.1667, 0.1667, 0.3511], ["H", 0.3333, 0.5, 0.3511], ["H", 0.5, 0.8333, 0.3511], ["H", 0.6667, 0.6667, 0.3511], ["H", 0.6667, 0.1667, 0.3511], ["H", 0.8333, 0.5, 0.3511], ["H", 0.0, 0.8333, 0.3511], ["H", 1.0, 0.3333, 0.3511], ["Ga", 0.0102, 0.5083, 0.9987], ["Ga", 0.1724, 0.839, 0.9979], ["Ga", 0.0063, 0.0042, 0.9985], ["Ga", 0.1708, 0.3388, 0.998], ["Ga", 0.337, 0.6696, 0.9977], ["Ga", 0.3357, 0.1703, 0.0015], ["Ga", 0.5027, 0.5048, 0.9988], ["Ga", 0.6699, 0.835, 0.9989], ["Ga", 0.5016, 0.9999, 0.0002], ["Ga", 0.6735, 0.3396, 0.0017], ["Ga", 0.8382, 0.674, 0.0025], ["Ga", 0.8372, 0.1703, 0.0075], ["N", 0.1736, 0.6733, 0.0133], ["N", 0.3372, 0.0039, 0.0145], ["N", 0.1682, 0.1719, 0.0136], ["N", 0.3354, 0.504, 0.0136], ["N", 0.5039, 0.8348, 0.0134], ["N", 0.5053, 0.3386, 0.0138], ["N", 0.6688, 0.6691, 0.0144], ["N", 0.8376, 0.0023, 0.0134], ["N", 0.669, 0.1693, 0.0144], ["N", 0.841, 0.5054, 0.014], ["N", 0.0069, 0.8393, 0.0141], ["N", 0.004, 0.3386, 0.0137], ["Ga", 0.1685, 0.6684, 0.0563], ["Ga", 0.3331, 0.9998, 0.057], ["Ga", 0.1666, 0.1675, 0.0566], ["Ga", 0.3338, 0.5011, 0.0563], ["Ga", 0.4999, 0.8326, 0.0564], ["Ga", 0.5003, 0.3346, 0.0569], ["Ga", 0.6661, 0.6663, 0.057], ["Ga", 0.8338, 0.9979, 0.0574], ["Ga", 0.665, 0.1665, 0.058], ["Ga", 0.8351, 0.501, 0.0571], ["Ga", 0.0021, 0.8346, 0.0569], ["Ga", 0.003, 0.3363, 0.0575], ["N", 0.0, 0.5, 0.071], ["N", 0.1667, 0.8333, 0.071], ["N", 0.0, 0.0, 0.071], ["N", 0.1667, 0.3333, 0.071], ["N", 0.3333, 0.6667, 0.071], ["N", 0.3333, 0.1667, 0.071], ["N", 0.5, 0.5, 0.071], ["N", 0.6667, 0.8333, 0.071], ["N", 0.5, 0.0, 0.071], ["N", 0.6667, 0.3333, 0.071], ["N", 0.8333, 0.6667, 0.071], ["N", 0.8333, 0.1667, 0.071], ["Ga", 0.0, 0.5, 0.1139], ["Ga", 0.1667, 0.8333, 0.1139], ["Ga", 0.0, 0.0, 0.1139], ["Ga", 0.1667, 0.3333, 0.1139], ["Ga", 0.3333, 0.6667, 0.1139], ["Ga", 0.3333, 0.1667, 0.1139], ["Ga", 0.5, 0.5, 0.1139], ["Ga", 0.6667, 0.8333, 0.1139], ["Ga", 0.5, 0.0, 0.1139], ["Ga", 0.6667, 0.3333, 0.1139], ["Ga", 0.8333, 0.6667, 0.1139], ["Ga", 0.8333, 0.1667, 0.1139], ["N", 0.1667, 0.6667, 0.128], ["N", 0.3333, 1.0, 0.128], ["N", 0.1667, 0.1667, 0.128], ["N", 0.3333, 0.5, 0.128], ["N", 0.5, 0.8333, 0.128], ["N", 0.5, 0.3333, 0.128], ["N", 0.6667, 0.6667, 0.128], ["N", 0.8333, 1.0, 0.128], ["N", 0.6667, 0.1667, 0.128], ["N", 0.8333, 0.5, 0.128], ["N", 0.0, 0.8333, 0.128], ["N", 1.0, 0.3333, 0.128], ["Ga", 0.1667, 0.6667, 0.1709], ["Ga", 0.3333, 1.0, 0.1709], ["Ga", 0.1667, 0.1667, 0.1709], ["Ga", 0.3333, 0.5, 0.1709], ["Ga", 0.5, 0.8333, 0.1709], ["Ga", 0.5, 0.3333, 0.1709], ["Ga", 0.6667, 0.6667, 0.1709], ["Ga", 0.8333, 1.0, 0.1709], ["Ga", 0.6667, 0.1667, 0.1709], ["Ga", 0.8333, 0.5, 0.1709], ["Ga", 0.0, 0.8333, 0.1709], ["Ga", 1.0, 0.3333, 0.1709], ["N", 0.0, 0.5, 0.1849], ["N", 0.1667, 0.8333, 0.1849], ["N", 0.0, 0.0, 0.1849], ["N", 0.1667, 0.3333, 0.1849], ["N", 0.3333, 0.6667, 0.1849], ["N", 0.3333, 0.1667, 0.1849], ["N", 0.5, 0.5, 0.1849], ["N", 0.6667, 0.8333, 0.1849], ["N", 0.5, 0.0, 0.1849], ["N", 0.6667, 0.3333, 0.1849], ["N", 0.8333, 0.6667, 0.1849], ["N", 0.8333, 0.1667, 0.1849], ["Ga", 0.0, 0.5, 0.2278], ["Ga", 0.1667, 0.8333, 0.2278], ["Ga", 0.0, 0.0, 0.2278], ["Ga", 0.1667, 0.3333, 0.2278], ["Ga", 0.3333, 0.6667, 0.2278], ["Ga", 0.3333, 0.1667, 0.2278], ["Ga", 0.5, 0.5, 0.2278], ["Ga", 0.6667, 0.8333, 0.2278], ["Ga", 0.5, 0.0, 0.2278], ["Ga", 0.6667, 0.3333, 0.2278], ["Ga", 0.8333, 0.6667, 0.2278], ["Ga", 0.8333, 0.1667, 0.2278], ["N", 0.1667, 0.6667, 0.2419], ["N", 0.3333, 1.0, 0.2419], ["N", 0.1667, 0.1667, 0.2419], ["N", 0.3333, 0.5, 0.2419], ["N", 0.5, 0.8333, 0.2419], ["N", 0.5, 0.3333, 0.2419], ["N", 0.6667, 0.6667, 0.2419], ["N", 0.8333, 1.0, 0.2419], ["N", 0.6667, 0.1667, 0.2419], ["N", 0.8333, 0.5, 0.2419], ["N", 0.0, 0.8333, 0.2419], ["N", 1.0, 0.3333, 0.2419], ["H", 0.3333, 1.0, 0.2642], ["H", 0.1667, 0.1667, 0.2642], ["H", 0.3333, 0.5, 0.2642], ["H", 0.5, 0.8333, 0.2642], ["H", 0.6667, 0.6667, 0.2642], ["H", 0.6667, 0.1667, 0.2642], ["H", 0.8333, 0.5, 0.2642], ["H", 0.0, 0.8333, 0.2642], ["H", 1.0, 0.3333, 0.2642], ["O", 0.959, 0.1181, 0.7006], ["N", 0.4937, 0.7717, 0.783], ["Sc", 0.1553, 0.6826, 0.6809], ["O", 0.0042, 0.1498, 0.7949], ["Sc", 0.1795, 0.0153, 0.9338], ["O", 0.0916, 0.5196, 0.7157], ["O", 0.1716, 0.8, 0.8479], ["Nb", 0.4941, 0.2285, 0.8802], ["O", 0.8088, 0.8268, 0.7023], ["O", 0.7872, 0.0293, 0.7485], ["Sc", 0.3356, 0.3447, 0.934], ["N", 0.5993, 0.3034, 0.7585], ["O", 0.7798, 0.8524, 0.8033], ["O", 0.1426, 0.308, 0.6593], ["Sc", 0.9338, 0.6355, 0.8125], ["O", 0.2044, 0.2899, 0.8495], ["O", 0.5189, 0.1521, 0.7075], ["O", 0.1205, 0.817, 0.6552], ["N", 0.4017, 0.4775, 0.8107], ["Nb", 0.4281, 0.1406, 0.7412], ["Nb", 0.0361, 0.5132, 0.7559], ["O", 0.7305, 0.5536, 0.7999], ["O", 0.3709, 0.0401, 0.9118], ["Sc", 0.5136, 0.1781, 0.9414], ["Sc", 0.9236, 0.2853, 0.8051], ["O", 0.8977, 0.2741, 0.8472], ["Nb", 0.9666, 0.9602, 0.8007], ["O", 0.5053, 0.0094, 0.9601], ["O", 0.1003, 0.9725, 0.7038], ["Sc", 0.0186, 0.3389, 0.6878], ["O", 0.3435, 0.6828, 0.9563], ["O", 0.371, 0.1061, 0.8523], ["O", 0.2642, 0.9494, 0.75], ["N", 0.6548, 0.2172, 0.8892], ["Sc", 0.9938, 0.1533, 0.7466], ["O", 0.6921, 0.3437, 0.9601], ["O", 0.1955, 0.1769, 0.9083], ["Nb", 0.9549, 0.8314, 0.6783], ["O", 0.9788, 0.4883, 0.8012], ["N", 0.5126, 0.0081, 0.7547], ["Sc", 0.0662, 0.8441, 0.7456], ["O", 0.2539, 0.1495, 0.7949], ["O", 0.0526, 0.9961, 0.8384], ["N", 0.8578, 0.5632, 0.9054], ["Sc", 0.8438, 0.8306, 0.935], ["O", 0.7026, 0.5003, 0.7119], ["Nb", 0.8515, 0.5184, 0.9436], ["N", 0.1674, 0.362, 0.9568], ["O", 0.4966, 0.0004, 0.6543], ["Sc", 0.693, 0.8235, 0.7391], ["O", 0.1596, 0.3065, 0.7165], ["Sc", 0.0519, 0.0829, 0.8788], ["Sc", 0.2379, 0.9768, 0.8232], ["Nb", 0.7099, 0.502, 0.7578], ["O", 0.2058, 0.718, 0.9015], ["O", 0.3071, 0.6185, 0.846], ["O", 0.6857, 0.3564, 0.6551], ["Sc", 0.3486, 0.8512, 0.9332], ["O", 0.8826, 0.6665, 0.8515], ["O", 0.5062, 0.7676, 0.7223], ["Nb", 0.6512, 0.8538, 0.8785], ["O", 0.843, 0.6744, 0.9611], ["N", 0.5687, 0.9049, 0.8436], ["O", 0.9293, 0.3072, 0.7556], ["Sc", 0.7143, 0.1645, 0.7488], ["N", 0.9561, 0.9652, 0.6524], ["O", 0.2941, 0.182, 0.6587], ["N", 0.8305, 0.1667, 0.654], ["O", 0.9861, 0.9652, 0.7565], ["Nb", 0.1444, 0.4766, 0.9307], ["O", 0.6449, 0.8405, 0.6542], ["Nb", 0.181, 0.1752, 0.6911], ["O", 0.6418, 0.6328, 0.757], ["Sc", 0.4786, 0.8367, 0.6803], ["O", 0.7197, 0.1405, 0.795], ["O", 0.667, 0.0123, 0.698], ["O", 0.8176, 0.3303, 0.7012], ["O", 0.0068, 0.9875, 0.9584], ["O", 0.5973, 0.6703, 0.8503], ["Nb", 0.5573, 0.9533, 0.8051], ["O", 0.0459, 0.8341, 0.7938], ["Nb", 0.2364, 0.3006, 0.8092], ["O", 0.4864, 0.5096, 0.9588], ["Nb", 0.8174, 0.4926, 0.6847], ["N", 0.4991, 0.8256, 0.9017], ["O", 0.999, 0.4984, 0.6585], ["Sc", 0.607, 0.6493, 0.8046], ["N", 0.0197, 0.5234, 0.9566], ["Sc", 0.5143, 0.6782, 0.9336], ["O", 0.3838, 0.9382, 0.8078], ["O", 0.3174, 0.6854, 0.6562], ["Nb", 0.8356, 0.217, 0.8847], ["Nb", 0.8074, 0.0073, 0.6734], ["O", 0.5335, 0.4055, 0.8627], ["O", 0.4917, 0.3213, 0.9159], ["Sc", 0.3026, 0.6032, 0.8025], ["Sc", 0.6495, 0.1678, 0.6753], ["O", 0.3158, 0.2035, 0.7209], ["O", 0.0234, 0.8973, 0.9021], ["N", 0.9933, 0.3481, 0.9066], ["N", 0.9191, 0.5932, 0.7547], ["Sc", 0.7092, 0.5868, 0.8759], ["O", 0.1964, 0.8637, 0.9578], ["N", 0.6853, 0.7224, 0.904], ["O", 0.6827, 0.8231, 0.959], ["N", 0.8345, 0.0353, 0.8863], ["Sc", 0.041, 0.7354, 0.8833], ["Sc", 0.3442, 0.7943, 0.8654], ["O", 0.9777, 0.6783, 0.7004], ["O", 0.3398, 0.178, 0.9608], ["O", 0.154, 0.4049, 0.7899], ["O", 0.3318, 0.5008, 0.9073], ["Sc", 0.3889, 0.4965, 0.8605], ["Nb", 0.3946, 0.8212, 0.747], ["O", 0.2157, 0.67, 0.7675], ["O", 0.3141, 0.8098, 0.7074], ["O", 0.8261, 0.6459, 0.6553]]}, "structure_after_r2scan": {"lattice_angstrom": [[9.567, 5.524, 0.0], [-9.567, 5.524, 0.0], [0.0, 0.0, 45.598]], "sites_fractional": [["Ga", 0.9997, 0.4985, 0.6174], ["Ga", 0.1608, 0.8319, 0.6162], ["Ga", 0.9959, 0.9982, 0.6135], ["Ga", 0.1592, 0.3246, 0.619], ["Ga", 0.3286, 0.6681, 0.6167], ["Ga", 0.3243, 0.1642, 0.6183], ["Ga", 0.4962, 0.4982, 0.6093], ["Ga", 0.661, 0.8333, 0.6139], ["Ga", 0.4951, 0.9978, 0.6152], ["Ga", 0.6678, 0.3359, 0.6151], ["Ga", 0.8328, 0.6632, 0.6151], ["Ga", 0.8322, 0.1683, 0.6137], ["N", 0.1628, 0.6658, 0.6017], ["N", 0.3282, 0.0009, 0.6025], ["N", 0.1636, 0.1664, 0.6012], ["N", 0.3272, 0.497, 0.6034], ["N", 0.4941, 0.8307, 0.6005], ["N", 0.496, 0.3301, 0.6024], ["N", 0.6649, 0.6653, 0.6016], ["N", 0.8284, 0.9982, 0.5999], ["N", 0.6625, 0.1673, 0.601], ["N", 0.8344, 0.4988, 0.6011], ["N", 0.9952, 0.8302, 0.6003], ["N", 0.0022, 0.3354, 0.6016], ["Ga", 0.1656, 0.6666, 0.5591], ["Ga", 0.3321, 0.0, 0.5593], ["Ga", 0.1666, 0.1673, 0.5588], ["Ga", 0.3299, 0.4994, 0.5588], ["Ga", 0.4988, 0.8332, 0.5583], ["Ga", 0.4992, 0.3306, 0.5584], ["Ga", 0.6683, 0.6681, 0.5579], ["Ga", 0.8332, 0.0002, 0.5578], ["Ga", 0.6661, 0.1664, 0.5584], ["Ga", 0.8346, 0.4999, 0.5586], ["Ga", 0.0001, 0.8331, 0.5582], ["Ga", 0.0011, 0.3344, 0.559], ["N", 0.0, 0.5, 0.5443], ["N", 0.1667, 0.8333, 0.5443], ["N", 0.0, 0.0, 0.5443], ["N", 0.1667, 0.3333, 0.5443], ["N", 0.3333, 0.6667, 0.5443], ["N", 0.3333, 0.1667, 0.5443], ["N", 0.5, 0.5, 0.5443], ["N", 0.6667, 0.8333, 0.5443], ["N", 0.5, 0.0, 0.5443], ["N", 0.6667, 0.3333, 0.5443], ["N", 0.8333, 0.6667, 0.5443], ["N", 0.8333, 0.1667, 0.5443], ["Ga", 0.0, 0.5, 0.5014], ["Ga", 0.1667, 0.8333, 0.5014], ["Ga", 0.0, 0.0, 0.5014], ["Ga", 0.1667, 0.3333, 0.5014], ["Ga", 0.3333, 0.6667, 0.5014], ["Ga", 0.3333, 0.1667, 0.5014], ["Ga", 0.5, 0.5, 0.5014], ["Ga", 0.6667, 0.8333, 0.5014], ["Ga", 0.5, 0.0, 0.5014], ["Ga", 0.6667, 0.3333, 0.5014], ["Ga", 0.8333, 0.6667, 0.5014], ["Ga", 0.8333, 0.1667, 0.5014], ["N", 0.1667, 0.6667, 0.4874], ["N", 0.3333, 1.0, 0.4874], ["N", 0.1667, 0.1667, 0.4874], ["N", 0.3333, 0.5, 0.4874], ["N", 0.5, 0.8333, 0.4874], ["N", 0.5, 0.3333, 0.4874], ["N", 0.6667, 0.6667, 0.4874], ["N", 0.8333, 1.0, 0.4874], ["N", 0.6667, 0.1667, 0.4874], ["N", 0.8333, 0.5, 0.4874], ["N", 0.0, 0.8333, 0.4874], ["N", 1.0, 0.3333, 0.4874], ["Ga", 0.1667, 0.6667, 0.4445], ["Ga", 0.3333, 1.0, 0.4445], ["Ga", 0.1667, 0.1667, 0.4445], ["Ga", 0.3333, 0.5, 0.4445], ["Ga", 0.5, 0.8333, 0.4445], ["Ga", 0.5, 0.3333, 0.4445], ["Ga", 0.6667, 0.6667, 0.4445], ["Ga", 0.8333, 1.0, 0.4445], ["Ga", 0.6667, 0.1667, 0.4445], ["Ga", 0.8333, 0.5, 0.4445], ["Ga", 0.0, 0.8333, 0.4445], ["Ga", 1.0, 0.3333, 0.4445], ["N", 0.0, 0.5, 0.4304], ["N", 0.1667, 0.8333, 0.4304], ["N", 0.0, 0.0, 0.4304], ["N", 0.1667, 0.3333, 0.4304], ["N", 0.3333, 0.6667, 0.4304], ["N", 0.3333, 0.1667, 0.4304], ["N", 0.5, 0.5, 0.4304], ["N", 0.6667, 0.8333, 0.4304], ["N", 0.5, 0.0, 0.4304], ["N", 0.6667, 0.3333, 0.4304], ["N", 0.8333, 0.6667, 0.4304], ["N", 0.8333, 0.1667, 0.4304], ["Ga", 0.0, 0.5, 0.3875], ["Ga", 0.1667, 0.8333, 0.3875], ["Ga", 0.0, 0.0, 0.3875], ["Ga", 0.1667, 0.3333, 0.3875], ["Ga", 0.3333, 0.6667, 0.3875], ["Ga", 0.3333, 0.1667, 0.3875], ["Ga", 0.5, 0.5, 0.3875], ["Ga", 0.6667, 0.8333, 0.3875], ["Ga", 0.5, 0.0, 0.3875], ["Ga", 0.6667, 0.3333, 0.3875], ["Ga", 0.8333, 0.6667, 0.3875], ["Ga", 0.8333, 0.1667, 0.3875], ["N", 0.1667, 0.6667, 0.3735], ["N", 0.3333, 1.0, 0.3735], ["N", 0.1667, 0.1667, 0.3735], ["N", 0.3333, 0.5, 0.3735], ["N", 0.5, 0.8333, 0.3735], ["N", 0.5, 0.3333, 0.3735], ["N", 0.6667, 0.6667, 0.3735], ["N", 0.8333, 1.0, 0.3735], ["N", 0.6667, 0.1667, 0.3735], ["N", 0.8333, 0.5, 0.3735], ["N", 0.0, 0.8333, 0.3735], ["N", 1.0, 0.3333, 0.3735], ["H", 0.3333, 1.0, 0.3511], ["H", 0.1667, 0.1667, 0.3511], ["H", 0.3333, 0.5, 0.3511], ["H", 0.5, 0.8333, 0.3511], ["H", 0.6667, 0.6667, 0.3511], ["H", 0.6667, 0.1667, 0.3511], ["H", 0.8333, 0.5, 0.3511], ["H", 0.0, 0.8333, 0.3511], ["H", 1.0, 0.3333, 0.3511], ["Ga", 0.0098, 0.5048, 0.9986], ["Ga", 0.1718, 0.8356, 0.9981], ["Ga", 0.0054, 0.0006, 0.9984], ["Ga", 0.1705, 0.3344, 0.9987], ["Ga", 0.3356, 0.6668, 0.9976], ["Ga", 0.3357, 0.1672, 0.001], ["Ga", 0.5011, 0.5008, 0.9988], ["Ga", 0.6683, 0.8317, 0.9986], ["Ga", 0.5002, 0.9967, 0.9998], ["Ga", 0.672, 0.3374, 0.0017], ["Ga", 0.8376, 0.6719, 0.0016], ["Ga", 0.8364, 0.1679, 0.0069], ["N", 0.1726, 0.6701, 0.0135], ["N", 0.3367, 0.0012, 0.0145], ["N", 0.1682, 0.1677, 0.0139], ["N", 0.3349, 0.5017, 0.0138], ["N", 0.503, 0.8321, 0.0134], ["N", 0.5041, 0.3358, 0.014], ["N", 0.6683, 0.6663, 0.0142], ["N", 0.8364, 0.9998, 0.0133], ["N", 0.6683, 0.1671, 0.0143], ["N", 0.8406, 0.5036, 0.0139], ["N", 0.0058, 0.836, 0.0142], ["N", 0.0035, 0.3357, 0.0141], ["Ga", 0.1684, 0.6681, 0.0561], ["Ga", 0.3331, 0.9996, 0.0567], ["Ga", 0.1666, 0.1669, 0.0565], ["Ga", 0.3338, 0.501, 0.0562], ["Ga", 0.4997, 0.8323, 0.0562], ["Ga", 0.4999, 0.3342, 0.0568], ["Ga", 0.6662, 0.666, 0.0567], ["Ga", 0.8337, 0.9977, 0.057], ["Ga", 0.6649, 0.1661, 0.0576], ["Ga", 0.8351, 0.5011, 0.0568], ["Ga", 0.0018, 0.8339, 0.0566], ["Ga", 0.0027, 0.3359, 0.0573], ["N", 0.0, 0.5, 0.071], ["N", 0.1667, 0.8333, 0.071], ["N", 0.0, 0.0, 0.071], ["N", 0.1667, 0.3333, 0.071], ["N", 0.3333, 0.6667, 0.071], ["N", 0.3333, 0.1667, 0.071], ["N", 0.5, 0.5, 0.071], ["N", 0.6667, 0.8333, 0.071], ["N", 0.5, 0.0, 0.071], ["N", 0.6667, 0.3333, 0.071], ["N", 0.8333, 0.6667, 0.071], ["N", 0.8333, 0.1667, 0.071], ["Ga", 0.0, 0.5, 0.1139], ["Ga", 0.1667, 0.8333, 0.1139], ["Ga", 0.0, 0.0, 0.1139], ["Ga", 0.1667, 0.3333, 0.1139], ["Ga", 0.3333, 0.6667, 0.1139], ["Ga", 0.3333, 0.1667, 0.1139], ["Ga", 0.5, 0.5, 0.1139], ["Ga", 0.6667, 0.8333, 0.1139], ["Ga", 0.5, 0.0, 0.1139], ["Ga", 0.6667, 0.3333, 0.1139], ["Ga", 0.8333, 0.6667, 0.1139], ["Ga", 0.8333, 0.1667, 0.1139], ["N", 0.1667, 0.6667, 0.128], ["N", 0.3333, 1.0, 0.128], ["N", 0.1667, 0.1667, 0.128], ["N", 0.3333, 0.5, 0.128], ["N", 0.5, 0.8333, 0.128], ["N", 0.5, 0.3333, 0.128], ["N", 0.6667, 0.6667, 0.128], ["N", 0.8333, 1.0, 0.128], ["N", 0.6667, 0.1667, 0.128], ["N", 0.8333, 0.5, 0.128], ["N", 0.0, 0.8333, 0.128], ["N", 1.0, 0.3333, 0.128], ["Ga", 0.1667, 0.6667, 0.1709], ["Ga", 0.3333, 1.0, 0.1709], ["Ga", 0.1667, 0.1667, 0.1709], ["Ga", 0.3333, 0.5, 0.1709], ["Ga", 0.5, 0.8333, 0.1709], ["Ga", 0.5, 0.3333, 0.1709], ["Ga", 0.6667, 0.6667, 0.1709], ["Ga", 0.8333, 1.0, 0.1709], ["Ga", 0.6667, 0.1667, 0.1709], ["Ga", 0.8333, 0.5, 0.1709], ["Ga", 0.0, 0.8333, 0.1709], ["Ga", 1.0, 0.3333, 0.1709], ["N", 0.0, 0.5, 0.1849], ["N", 0.1667, 0.8333, 0.1849], ["N", 0.0, 0.0, 0.1849], ["N", 0.1667, 0.3333, 0.1849], ["N", 0.3333, 0.6667, 0.1849], ["N", 0.3333, 0.1667, 0.1849], ["N", 0.5, 0.5, 0.1849], ["N", 0.6667, 0.8333, 0.1849], ["N", 0.5, 0.0, 0.1849], ["N", 0.6667, 0.3333, 0.1849], ["N", 0.8333, 0.6667, 0.1849], ["N", 0.8333, 0.1667, 0.1849], ["Ga", 0.0, 0.5, 0.2278], ["Ga", 0.1667, 0.8333, 0.2278], ["Ga", 0.0, 0.0, 0.2278], ["Ga", 0.1667, 0.3333, 0.2278], ["Ga", 0.3333, 0.6667, 0.2278], ["Ga", 0.3333, 0.1667, 0.2278], ["Ga", 0.5, 0.5, 0.2278], ["Ga", 0.6667, 0.8333, 0.2278], ["Ga", 0.5, 0.0, 0.2278], ["Ga", 0.6667, 0.3333, 0.2278], ["Ga", 0.8333, 0.6667, 0.2278], ["Ga", 0.8333, 0.1667, 0.2278], ["N", 0.1667, 0.6667, 0.2419], ["N", 0.3333, 1.0, 0.2419], ["N", 0.1667, 0.1667, 0.2419], ["N", 0.3333, 0.5, 0.2419], ["N", 0.5, 0.8333, 0.2419], ["N", 0.5, 0.3333, 0.2419], ["N", 0.6667, 0.6667, 0.2419], ["N", 0.8333, 1.0, 0.2419], ["N", 0.6667, 0.1667, 0.2419], ["N", 0.8333, 0.5, 0.2419], ["N", 0.0, 0.8333, 0.2419], ["N", 1.0, 0.3333, 0.2419], ["H", 0.3333, 1.0, 0.2642], ["H", 0.1667, 0.1667, 0.2642], ["H", 0.3333, 0.5, 0.2642], ["H", 0.5, 0.8333, 0.2642], ["H", 0.6667, 0.6667, 0.2642], ["H", 0.6667, 0.1667, 0.2642], ["H", 0.8333, 0.5, 0.2642], ["H", 0.0, 0.8333, 0.2642], ["H", 1.0, 0.3333, 0.2642], ["O", 0.9556, 0.1157, 0.7021], ["N", 0.4936, 0.7442, 0.7834], ["Sc", 0.1591, 0.6734, 0.6822], ["O", 0.9965, 0.1312, 0.7955], ["Sc", 0.1762, 0.0038, 0.9343], ["O", 0.0941, 0.5069, 0.7156], ["O", 0.1323, 0.7601, 0.8429], ["Nb", 0.4897, 0.1912, 0.8792], ["O", 0.817, 0.8218, 0.7011], ["O", 0.7784, 0.009, 0.7496], ["Sc", 0.3379, 0.3307, 0.933], ["N", 0.5823, 0.2902, 0.7611], ["O", 0.7732, 0.8353, 0.807], ["O", 0.1459, 0.3049, 0.6595], ["Sc", 0.9456, 0.6293, 0.8166], ["O", 0.1936, 0.2786, 0.8515], ["O", 0.5438, 0.135, 0.7128], ["O", 0.1268, 0.8136, 0.6558], ["N", 0.3912, 0.4632, 0.8126], ["Nb", 0.4236, 0.1326, 0.7415], ["Nb", 0.0295, 0.4946, 0.7563], ["O", 0.7321, 0.5396, 0.8012], ["O", 0.3658, 0.0323, 0.9134], ["Sc", 0.5194, 0.173, 0.9403], ["Sc", 0.9116, 0.2665, 0.8057], ["O", 0.8828, 0.238, 0.8481], ["Nb", 0.9582, 0.9421, 0.8025], ["O", 0.5045, 0.0039, 0.96], ["O", 0.1049, 0.9683, 0.7053], ["Sc", 0.0177, 0.3329, 0.6879], ["O", 0.34, 0.6753, 0.9566], ["O", 0.3653, 0.0351, 0.8549], ["O", 0.2551, 0.9705, 0.7554], ["N", 0.6466, 0.1841, 0.8942], ["Sc", 0.9837, 0.1339, 0.7476], ["O", 0.6896, 0.3417, 0.9607], ["O", 0.1932, 0.1644, 0.9086], ["Nb", 0.9684, 0.8319, 0.6784], ["O", 0.9734, 0.4718, 0.8017], ["N", 0.4938, 0.9744, 0.7574], ["Sc", 0.0648, 0.8348, 0.7467], ["O", 0.2512, 0.1358, 0.8], ["O", 0.0468, 0.9768, 0.8397], ["N", 0.8578, 0.5486, 0.9054], ["Sc", 0.8387, 0.8289, 0.9335], ["O", 0.7024, 0.4937, 0.7125], ["Nb", 0.8522, 0.5128, 0.9437], ["N", 0.1645, 0.3432, 0.9579], ["O", 0.502, 0.9991, 0.655], ["Sc", 0.7102, 0.8083, 0.7391], ["O", 0.1686, 0.292, 0.7167], ["Sc", 0.046, 0.0692, 0.8797], ["Sc", 0.2327, 0.9533, 0.8207], ["Nb", 0.7077, 0.4884, 0.7605], ["O", 0.2092, 0.7399, 0.8981], ["O", 0.2964, 0.6123, 0.8463], ["O", 0.6839, 0.3514, 0.6557], ["Sc", 0.3447, 0.842, 0.9317], ["O", 0.8607, 0.6482, 0.853], ["O", 0.5245, 0.7566, 0.7205], ["Nb", 0.642, 0.829, 0.8795], ["O", 0.844, 0.6706, 0.9605], ["N", 0.5765, 0.8833, 0.8425], ["O", 0.9186, 0.2869, 0.7553], ["Sc", 0.6972, 0.1355, 0.7478], ["N", 0.9766, 0.978, 0.6543], ["O", 0.3012, 0.1801, 0.6578], ["N", 0.8347, 0.1656, 0.6545], ["O", 0.9625, 0.9368, 0.7568], ["Nb", 0.1344, 0.4493, 0.9316], ["O", 0.6519, 0.8389, 0.6543], ["Nb", 0.1829, 0.1688, 0.6898], ["O", 0.643, 0.6191, 0.7585], ["Sc", 0.4841, 0.833, 0.6811], ["O", 0.7072, 0.1203, 0.7949], ["O", 0.6747, 0.0082, 0.6985], ["O", 0.8231, 0.332, 0.7007], ["O", 0.004, 0.9797, 0.9588], ["O", 0.5764, 0.6333, 0.8529], ["Nb", 0.5532, 0.9291, 0.8049], ["O", 0.0388, 0.82, 0.7937], ["Nb", 0.2282, 0.2871, 0.8112], ["O", 0.4831, 0.4976, 0.959], ["Nb", 0.8173, 0.4918, 0.6854], ["N", 0.4908, 0.8096, 0.9011], ["O", 0.0046, 0.4952, 0.6585], ["Sc", 0.6015, 0.6289, 0.807], ["N", 0.0187, 0.5114, 0.9567], ["Sc", 0.5071, 0.6652, 0.9344], ["O", 0.3652, 0.8787, 0.8129], ["O", 0.3233, 0.6839, 0.6565], ["Nb", 0.8257, 0.1869, 0.8863], ["Nb", 0.8125, 0.005, 0.6736], ["O", 0.5483, 0.3567, 0.8582], ["O", 0.4903, 0.3087, 0.9126], ["Sc", 0.2932, 0.5892, 0.8029], ["Sc", 0.6544, 0.1669, 0.6764], ["O", 0.3346, 0.1991, 0.7165], ["O", 0.0178, 0.8875, 0.9029], ["N", 0.9841, 0.3165, 0.9081], ["N", 0.917, 0.5764, 0.7546], ["Sc", 0.69, 0.5492, 0.8772], ["O", 0.1942, 0.8538, 0.9584], ["N", 0.6739, 0.6983, 0.9052], ["O", 0.677, 0.8149, 0.959], ["N", 0.8259, 0.0076, 0.8901], ["Sc", 0.0284, 0.7256, 0.8824], ["Sc", 0.3433, 0.8053, 0.8612], ["O", 0.9839, 0.6763, 0.7012], ["O", 0.3419, 0.1734, 0.9606], ["O", 0.1439, 0.3881, 0.7909], ["O", 0.3201, 0.4862, 0.9084], ["Sc", 0.3656, 0.4912, 0.8618], ["Nb", 0.4067, 0.789, 0.7476], ["O", 0.2152, 0.6533, 0.7661], ["O", 0.3189, 0.7969, 0.709], ["O", 0.8315, 0.6463, 0.6556]]}, "definitions": "The barrier for holes is the channel's valence edge less the insulator's, and that for electrons is the insulator's conduction edge less the channel's. By our own rule, the glass's valence edge passes over one filled level for every 20 anions, which in oxides usually puts it 0.2 to 0.7 eV under the highest, and with nitrogen can put it further. Its conduction edge passes over up to as many empty levels that are spread over fewer than ten atoms.", "run_times": ["r²SCAN and HSE06 on the channel's crystal (4 atoms): 11 s on 16 vCPUs (Intel Xeon).", "melt, quench and vibrations of the glass with PET-MAD, 6 runs (109 atoms): 1,746 to 2,359 s each on 4 vCPUs (AMD EPYC).", "r²SCAN relaxation of the glass in the DFT code, 6 runs (109 atoms): 210 to 830 s each on 16 vCPUs (Intel Xeon).", "levels of the glass in the DFT code, once with HSE06 and twice with dielectric-dependent PBE0, 6 runs (109 atoms): 312 to 743 s each on 16 vCPUs (Intel Xeon).", "melt and quench of the insulator on the channel with PET-MAD, 10 runs (285 atoms): 1,357 to 1,945 s each on 16 vCPUs (AMD EPYC).", "r²SCAN relaxation of the stack in the DFT code, 10 runs (375 atoms): 608 to 1,075 s each on 16 vCPUs (Intel Xeon)."]}